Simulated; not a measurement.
{"formula": "SrAl2O4", "space_group": "Ama2", "property": "Pockels effect", "method": {"name": "r²SCAN perturbation theory for χ⁽²⁾, the Raman tensors, the Born charges and the vibrations at Γ, in a clamped cell at 0 K and at low optical frequency", "program": "The DFT code, with our own scripts for combining those by Veithen, Gonze and Ghosez's formula", "known_error": "In our tests of χ⁽²⁾, from which the electrons' part follows, on 17 crystals with gaps over 1.5 eV in r²SCAN, a main entry was typically 15% from the one measured with infrared light and at worst 3 times it, in NaNO₂, and small entries were far rougher."}, "notes": ["The electrons' response keeps r²SCAN's own gap, which is about 4.5 eV on its k-mesh, though a mesh can miss the band edges. The electrons' part of r doesn't rest on the vibrations, and is given for its own best directions.", "The remaining notes are on the crystal's structure and ground state.", "The gap in r²SCAN is typically 20 to 30% too narrow, by our tests."], "caution": "The crystal's structure or ground state is in some doubt; see the notes after the results.", "values": {"largest_r_pm_per_V": null, "largest_n3r_pm_per_V": null, "largest_n3r_over_the_permittivity_along_the_field_pm_per_V": null, "largest_electrons_part_pm_per_V": 0.29, "refractive_indices_for_light_polarised": {"along a": 1.659, "along b": 1.663, "along c": 1.656}}, "measured": ["Measured on Sr(AlO2)2 (P21): refractive index 1.663 (at 589 nm, greatest principal value).", "Measured on Sr(AlO2)2 (P21): refractive index 1.649 (at 589 nm, least principal value)."], "structure": {"cell": {"a": 8.49, "b": 8.859, "c": 5.127}, "sites": [["Sr", "4b", 0.25, 0.0043, 0], ["Al", "8c", 0.054, 0.1744, 0.4664], ["O", "4a", 0, 0, 0.3334], ["O", "4b", 0.25, 0.2033, 0.3744], ["O", "8c", 0.0449, 0.1774, 0.8085]], "relaxed_in": "r²SCAN", "starting_structure": "a calculated one from the Open Quantum Materials Database"}, "ground_state": {"method": "r²SCAN", "program": "dft", "energy_above_hull_meV_per_atom": 15, "magnetic_order": "none"}, "notes_on_the_results": {"notes": ["No r is given. A polar vibration, at 22i cm⁻¹, is too near zero to tell whether the crystal would distort, since for such a vibration a real frequency under 30 cm⁻¹ can't be told from an imaginary one. That vibration's kinetic energy is 68% O, 21% Al and 11% Sr.", "The remaining notes are on the crystal's structure and ground state.", "The crystal lies 15 meV per atom above another structure of this formula, a measured one (COD 2002284) in space group P2_1."]}, "run_times": {"this_property": ["r²SCAN DFPT Raman tensors and χ⁽²⁾ with their ground state (14 atoms, 18 k-points, 75-point k-mesh for the density and further k-points of its own for the field's response): 33 s on 16 vCPUs (AMD EPYC).", "r²SCAN DFPT Γ-point phonons, permittivity and Born charges with their ground state (14 atoms, 48 k-points, further k-points of its own for the field's response): 27 s on 16 vCPUs (AMD EPYC).", "Together these used 16 vCPU-minutes."]}}